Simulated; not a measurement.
{"formula": "Cs3Br2F", "space_group": "Cmcm", "property": "Bader charges", "method": {"name": "r²SCAN+rVV10, with Bader's analysis of the density", "program": "our DFT code", "known_error": "In our tests on over 100 crystals, our DFT code's and VASP's mean charges of an element differed by 0.01 e in the median, and by about 0.3 e at most, in perchlorates, where our DFT code's match a calculation with all the electrons."}, "notes": ["A Bader charge is not an oxidation state: in a salt it's usually smaller, and in an alloy it also counts how the atoms share the space.", "Our own script averages the atoms' charges, and gives any maximum of the density on a bond between two like atoms of a non-metal or metalloid to those atoms.", "The remaining notes are on the crystal's structure and ground state.", "The gap of a halide in r²SCAN+rVV10 is typically 25 to 35% too narrow, by our tests."], "values": {"mean_charges_e": {"Cs": 0.85, "Br": -0.83, "F": -0.88}, "mean_basin_volumes_Å3": {"Cs": 38.6, "Br": 45.1, "F": 19.5}}, "structure": {"cell": {"a": 4.566, "b": 24.963, "c": 8.174}, "sites": [["Cs", "4c", 0, 0.2171, 0.25], ["Cs", "8f", 0, 0.4175, 0.0111], ["Br", "4c", 0, 0.0065, 0.25], ["Br", "4c", 0, 0.8303, 0.25], ["F", "4c", 0, 0.6535, 0.25]], "relaxed_in": "r²SCAN+rVV10", "starting_structure": "a calculated one from the Alexandria database"}, "ground_state": {"method": "r²SCAN+rVV10", "program": "our DFT code", "energy_above_hull_meV_per_atom": 49, "magnetic_order": "none"}, "notes_on_the_results": {"notes": ["The basins leave out 3% of the cell, where the density is under 0.001 electrons per bohr³."]}, "run_times": {"this_property": ["Our DFT code, r²SCAN+rVV10 single point with Bader charges (12 atoms, 135 k-points): 8 s on 16 vCPUs (AMD EPYC)."]}}